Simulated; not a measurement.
{"formula": "Na2U2PuSe6", "space_group": "C2/m", "property": "orbital make-up of the electronic states", "method": {"name": "r²SCAN+rVV10, with Löwdin's projections of the states", "program": "our DFT code", "known_error": "In our tests on 61 crystals, our DFT code and VASP agreed within 0.05 eV on a centre and 1 point on a share nine times in ten, but another choice of orbitals often changes a share by 10 to 60% of itself, and typically moves a centre by 0.1 eV, or by 0.3 for an early metal's d and 0.7 for a metal's p."}, "notes": ["Our DFT code projects the states on free atoms' orbitals, made orthogonal by Löwdin's method, and our own script averages over energy, so counts and shares are approximate.", "A shell's centre is the mean energy of the middle 80% of its filled states, over all its element's atoms, and its marks are the means around their 10% and 90% points. Its count includes its share of the bonds, so a formally empty shell has one too.", "In reality the 5f states of U and Pu are much changed by spin–orbit coupling and by correlation, which are left out, so their figures are only a rough guide.", "The shares of the highest filled and the lowest empty state are means over any states that are degenerate with them. Those within 0.3 eV can differ, since a flatter band nearby can outweigh that state.", "The rest of the states lies in shells that aren't named, such as most elements' outer s, or in no orbital, as between the atoms. Most metals' empty p shells aren't projected on, so their neighbours' counts and shares take in part of that weight.", "The d shells of U and Pu are wide enough to take in part of the neighbours' states, so their weight in the filled states can be too high.", "These states are calculated without spin–orbit coupling, which would split Se 4p.", "The remaining notes are on the crystal's structure and ground state.", "A partly filled 5f shell has several states in r²SCAN, and a calculation can end in one that is up to 0.1 eV per atom above the lowest, with another gap and another ranking of the magnetic orders.", "The ground state's moments on uranium and plutonium are the spins alone, without the orbital moments that spin–orbit coupling brings. The real moments on uranium and plutonium, and their order, may be quite different, or they may vanish.", "r²SCAN puts the filled 5f levels of uranium and plutonium too high and the empty ones too low, so the real gap may be much wider than r²SCAN's.", "r²SCAN+rVV10 can choose the wrong magnetic order, or give one to a crystal that really has none."], "caution": "The crystal's structure or ground state is in some doubt; see the notes after the results.", "values": {"filled_shells": {"U 6d": {"electrons_per_atom": 2.2, "centre_eV": null, "lower_mark_eV": null, "upper_mark_eV": -2.4}, "U 5f": {"electrons_per_atom": 3.0, "centre_eV": -0.72, "lower_mark_eV": -2.6, "upper_mark_eV": -0.2}, "Pu 6d": {"electrons_per_atom": 2.0, "centre_eV": null, "lower_mark_eV": null, "upper_mark_eV": -2.4}, "Pu 5f": {"electrons_per_atom": 5.3, "centre_eV": -1.19, "lower_mark_eV": -2.5, "upper_mark_eV": -0.6}, "Se 4p": {"electrons_per_atom": 4.6, "centre_eV": -3.04, "lower_mark_eV": -4.2, "upper_mark_eV": -2.1}}, "shares_within_0.3_eV_of_the_valence_band_top_percent": {"U 5f": 80, "Pu 5f": 6, "Se 4p": 6, "U 6d": 4, "Pu 6d": 2, "the rest": 2}, "shares_within_0.3_eV_of_the_conduction_band_bottom_percent": {"Pu 5f": 51, "U 5f": 34, "Se 4p": 6, "U 6d": 4, "Pu 6d": 3, "the rest": 2}, "shares_of_the_highest_filled_state_percent": {"U 5f": 84, "U 6d": 6, "Se 4p": 5, "Pu 6d": 2, "the rest": 2}, "shares_of_the_lowest_empty_state_percent": {"U 5f": 75, "Pu 6d": 10, "Se 4p": 7, "U 6d": 5, "the rest": 2}, "other_spins_edge_below_the_valence_band_top_eV": 1.83, "other_spins_edge_above_the_conduction_band_bottom_eV": 1.16, "top_and_bottom_have_opposite_spins": false}, "structure": {"cell": {"a": 7.31, "b": 12.638, "c": 7.198, "beta": 109.71}, "sites": [["Na", "4g", 0, 0.1658, 0], ["U", "4h", 0, 0.3347, 0.5], ["Pu", "2c", 0, 0, 0.5], ["Se", "4i", 0.2581, 0, 0.2664], ["Se", "8j", 0.2418, 0.1705, 0.7328]], "relaxed_in": "r²SCAN+rVV10", "starting_structure": "a calculated one from the Alexandria database"}, "ground_state": {"method": "r²SCAN+rVV10", "program": "our DFT code", "energy_above_hull_meV_per_atom": 23, "magnetic_order": "ferromagnetic", "kind_of_order_is_decided_in_this_method": false}, "notes_on_the_results": {"notes": ["Part of U 6d lies far down, among the s bands, which pull its lower mark down to −13.1 eV, and can pull its centre too, which comes out at −4.50 eV, so neither is given as a value.", "Part of Pu 6d lies far down, among the s bands, which pull its lower mark down to −13.1 eV, and can pull its centre too, which comes out at −4.83 eV, so neither is given as a value.", "Energies are from the valence-band top, and states are counted down to −12 eV, or −17 for U 6d, Pu 6d and Se 4p. A shell may have gaps between its marks, so its centre is a mean and needn't be a level. Weight in a distant band can pull a mark far out, and the centre too.", "The remaining notes are on the crystal's structure and ground state.", "The magnetic order is undecided, since the states that were compared may fill their orbitals differently."]}, "run_times": {"this_property": ["Our DFT code, r²SCAN+rVV10 single point with density of states (11 atoms, 6×6×6 k-mesh, 648-point k-mesh for the density of states, spin-polarised): 16 min on 16 vCPUs (Intel Xeon)."]}}